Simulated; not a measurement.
{"formula": "Sc2Mg2Ag2AuZn", "space_group": "P-4m2", "property": "orbital make-up of the electronic states", "method": {"name": "r²SCAN, with Löwdin's projections of the states", "program": "our DFT code", "known_error": "In our tests on 61 crystals, our DFT code and VASP agreed within 0.05 eV on a centre and 1 point on a share nine times in ten, but another choice of orbitals often changes a share by 10 to 60% of itself, and typically moves a centre by 0.1 eV, or by 0.3 for an early metal's d and 0.7 for a metal's p."}, "notes": ["Our DFT code projects the states on free atoms' orbitals, made orthogonal by Löwdin's method, and our own script averages over energy, so counts and shares are approximate.", "A shell's centre is the mean energy of the middle 80% of its filled states, over all its element's atoms, and its marks are the means around their 10% and 90% points. Its count includes its share of the bonds, so a formally empty shell has one too.", "In our tests against measurement (in arXiv:1505.05245 and arXiv:2007.11150), r²SCAN put the d states of Zn and Cd 1.6 to 3.2 eV too high.", "Energies are from the Fermi level, and states are counted down to −12 eV, or −17 for Sc 3d and Zn 3d. A shell may have gaps between its marks, so its centre is a mean and needn't be a level. Weight in a distant band can pull a mark far out, and the centre too.", "Densities of states are of both spins, and are converged to about 5%, except beside narrow peaks and in dips. Those at the Fermi level are averaged over about 0.1 eV, so beside a steep edge they take in its tail.", "The rest of the states lies in shells that aren't named, such as most elements' outer s, or in no orbital, as between the atoms. Most metals' empty p shells aren't projected on, so their neighbours' counts and shares take in part of that weight.", "The d shell of Sc is wide enough to take in part of the neighbours' states, so its weight in the filled states and at the Fermi level can be too high.", "These states are calculated without spin–orbit coupling, which would split Au 5d."], "structure": {"cell": {"a": 4.701, "c": 6.661}, "sites": [["Sc", "2g", 0, 0.5, 0.249], ["Mg", "2g", 0, 0.5, 0.7487], ["Ag", "1a", 0, 0, 0], ["Ag", "1c", 0.5, 0.5, 0.5], ["Au", "1b", 0.5, 0.5, 0], ["Zn", "1d", 0, 0, 0.5]], "relaxed_in": "r²SCAN", "starting_structure": "a calculated one from the Open Quantum Materials Database"}, "values": {"filled_shells": {"Sc 3d": {"electrons_per_atom": 2.2, "centre_eV": -1.78, "lower_mark_eV": -5.5, "upper_mark_eV": -0.2}, "Ag 4d": {"electrons_per_atom": 9.8, "centre_eV": -5.34, "lower_mark_eV": -5.9, "upper_mark_eV": -4.6}, "Au 5d": {"electrons_per_atom": 9.7, "centre_eV": -5.07, "lower_mark_eV": -5.8, "upper_mark_eV": -4.2}, "Zn 3d": {"electrons_per_atom": 10.0, "centre_eV": -7.34, "lower_mark_eV": -7.4, "upper_mark_eV": -7.3}}, "states_at_the_fermi_level_per_eV_per_atom": 0.55, "mean_states_per_eV_per_atom_in_ranges_from_the_fermi_level": {"−1.5 to 0 eV": 0.47, "−0.3 to 0 eV": 0.55, "0 to 0.3 eV": 0.52, "0 to 1.5 eV": 0.41}, "shares_at_the_fermi_level_percent": {"Sc 3d": 58, "Ag 4d": 3, "Au 5d": 2, "the rest": 37}, "states_at_the_fermi_level_per_eV_per_atom_of_its_element": {"Sc 3d": 1.29, "Ag 4d": 0.06, "Au 5d": 0.077, "Zn 3d": 0.011}}, "ground_state": {"method": "r²SCAN", "program": "our DFT code", "energy_above_hull_meV_per_atom": 15, "magnetic_order": "none"}, "notes_on_the_results": {"notes": ["Within 1.5 eV of the Fermi level the density of states, per eV and atom and averaged over about 0.1 eV, is highest (0.58) at −0.35 eV. Within 1.5 eV of the Fermi level it is lowest (0.31) at the lower end of that range."]}, "run_times": {"this_property": ["Our DFT code, r²SCAN single point with density of states (8 atoms, 384 k-points, 1,960-point k-mesh for the density of states): 25 s on 16 vCPUs (AMD EPYC)."]}}